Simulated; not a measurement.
{"series": "Monolayers of SnS's type, with Pb and S above, Pb and X below", "what_changes": "the element X", "about": "These values are gathered from the members' own records, and the series may have further members that aren't given here. A pair of members is compared in the methods that have both. The methods disagree on it if two put it in opposite orders, each by more than any stated margin, and it's otherwise too close to tell if one is within that margin. Signs are counted likewise. A percentage is null where the mean size is within the margin. Agreement between methods doesn't show that they're right.", "quantities": [{"quantity": "the size of the polarisation along x, in pC/m", "methods_and_checks": ["Plane-wave PAW DFT in VASP, for free-standing layers with static nuclei, each in its method's own structure. Any values in HSE06 or the RPA are instead single points on the r²SCAN+rVV10 structures. Each layer's type of structure is assumed, and it may never have been made in that form. The layer has two puckered planes, in a rectangular cell of 4 atoms. Its polar shift is the metals' along x (armchair), against the chalcogens that they face across the layer. The barrier is the top of the path over the polar form, with that form's lattice held. A free lattice could instead turn its polar axis by way of the form with the shift along the diagonal, which lies far lower. Polarisations, energies and gaps weren't checked against measurements. r²SCAN+rVV10's polar displacements are 21% off those measured in bulk crystals."], "members": [{"member": "PbS", "r²SCAN+rVV10": 0.0, "r²SCAN": 0.0, "PBEsol": 0.0, "LDA": 0.0}, {"member": "Pb₂SSe (Pb and S above, Pb and Se below)", "r²SCAN+rVV10": 97.0, "r²SCAN": 122.0, "HSE06": 96.0, "PBEsol": 0.0, "LDA": 0.0}, {"member": "Pb₂STe (Pb and S above, Pb and Te below)", "note": "In r²SCAN+rVV10 another form lies lower. In LDA its energies are single points with 20×20 k-points, which is finer than in most cases.", "r²SCAN+rVV10": 181.0, "r²SCAN": 193.0, "PBEsol": 163.0, "LDA": 161.0, "HSE06": 179.0}], "agreement": {"margin": 2.0, "all methods": {"on_each_member's_sign": {"agree": 1, "disagree": 0, "too_close_to_tell": 2}, "on_each_pair's_order": {"agree": 2, "disagree": 0, "too_close_to_tell": 1}}, "r²SCAN against r²SCAN+rVV10": {"on_each_member's_sign": {"agree": 2, "disagree": 0, "too_close_to_tell": 1}, "on_each_pair's_order": {"agree": 3, "disagree": 0}, "mean_difference": 12.3, "mean_absolute_difference_as_percent_of_the_mean_size": 13.3, "mean_absolute_difference_in_changes_between_members_as_percent_of_their_mean_size": 13.8}, "PBEsol against r²SCAN+rVV10": {"on_each_member's_sign": {"agree": 1, "disagree": 0, "too_close_to_tell": 2}, "on_each_pair's_order": {"agree": 2, "disagree": 0, "too_close_to_tell": 1}, "mean_difference": -38.3, "mean_absolute_difference_as_percent_of_the_mean_size": 41.4, "mean_absolute_difference_in_changes_between_members_as_percent_of_their_mean_size": 53.6}, "LDA against r²SCAN+rVV10": {"on_each_member's_sign": {"agree": 1, "disagree": 0, "too_close_to_tell": 2}, "on_each_pair's_order": {"agree": 2, "disagree": 0, "too_close_to_tell": 1}, "mean_difference": -39.0, "mean_absolute_difference_as_percent_of_the_mean_size": 42.1, "mean_absolute_difference_in_changes_between_members_as_percent_of_their_mean_size": 53.6}, "HSE06 against r²SCAN+rVV10": {"on_each_member's_sign": {"agree": 2, "disagree": 0}, "on_each_pair's_order": {"agree": 1, "disagree": 0}, "mean_difference": -1.5, "mean_absolute_difference_as_percent_of_the_mean_size": 1.1, "mean_absolute_difference_in_changes_between_members_as_percent_of_their_mean_size": 1.2}}}, {"quantity": "the energy with no polar shift over the polar form's, on that form's lattice, in meV per cell", "methods_and_checks": ["Plane-wave PAW DFT in VASP, for free-standing layers with static nuclei, each in its method's own structure. Any values in HSE06 or the RPA are instead single points on the r²SCAN+rVV10 structures. Each layer's type of structure is assumed, and it may never have been made in that form. The layer has two puckered planes, in a rectangular cell of 4 atoms. Its polar shift is the metals' along x (armchair), against the chalcogens that they face across the layer. The barrier is the top of the path over the polar form, with that form's lattice held. A free lattice could instead turn its polar axis by way of the form with the shift along the diagonal, which lies far lower. Polarisations, energies and gaps weren't checked against measurements. r²SCAN+rVV10's polar displacements are 21% off those measured in bulk crystals."], "members": [{"member": "PbS", "r²SCAN+rVV10": 0.0, "r²SCAN": 0.0, "PBEsol": 0.0, "LDA": 0.0}, {"member": "Pb₂SSe (Pb and S above, Pb and Se below)", "r²SCAN+rVV10": 3.08, "r²SCAN": 8.16, "PBEsol": 0.0, "LDA": 0.0, "HSE06": 4.63}, {"member": "Pb₂STe (Pb and S above, Pb and Te below)", "note": "In r²SCAN+rVV10 another form lies lower. In LDA its energies are single points with 20×20 k-points, which is finer than in most cases.", "r²SCAN+rVV10": 78.39, "r²SCAN": 102.97, "PBEsol": 47.73, "LDA": 37.12, "HSE06": 90.23}], "agreement": {"margin": 0.5, "all methods": {"on_each_member's_sign": {"agree": 1, "disagree": 0, "too_close_to_tell": 2}, "on_each_pair's_order": {"agree": 2, "disagree": 0, "too_close_to_tell": 1}}, "r²SCAN against r²SCAN+rVV10": {"on_each_member's_sign": {"agree": 2, "disagree": 0, "too_close_to_tell": 1}, "on_each_pair's_order": {"agree": 3, "disagree": 0}, "mean_difference": 9.89, "mean_absolute_difference_as_percent_of_the_mean_size": 36.4, "mean_absolute_difference_in_changes_between_members_as_percent_of_their_mean_size": 31.4}, "PBEsol against r²SCAN+rVV10": {"on_each_member's_sign": {"agree": 1, "disagree": 0, "too_close_to_tell": 2}, "on_each_pair's_order": {"agree": 2, "disagree": 0, "too_close_to_tell": 1}, "mean_difference": -11.2, "mean_absolute_difference_as_percent_of_the_mean_size": 41.4, "mean_absolute_difference_in_changes_between_members_as_percent_of_their_mean_size": 39.1}, "LDA against r²SCAN+rVV10": {"on_each_member's_sign": {"agree": 1, "disagree": 0, "too_close_to_tell": 2}, "on_each_pair's_order": {"agree": 2, "disagree": 0, "too_close_to_tell": 1}, "mean_difference": -14.8, "mean_absolute_difference_as_percent_of_the_mean_size": 54.4, "mean_absolute_difference_in_changes_between_members_as_percent_of_their_mean_size": 52.6}, "HSE06 against r²SCAN+rVV10": {"on_each_member's_sign": {"agree": 2, "disagree": 0}, "on_each_pair's_order": {"agree": 1, "disagree": 0}, "mean_difference": 6.7, "mean_absolute_difference_as_percent_of_the_mean_size": 16.4, "mean_absolute_difference_in_changes_between_members_as_percent_of_their_mean_size": 13.7}}}, {"quantity": "the polar shift along x, in Å", "methods_and_checks": ["Plane-wave PAW DFT in VASP, for free-standing layers with static nuclei, each in its method's own structure. Any values in HSE06 or the RPA are instead single points on the r²SCAN+rVV10 structures. Each layer's type of structure is assumed, and it may never have been made in that form. The layer has two puckered planes, in a rectangular cell of 4 atoms. Its polar shift is the metals' along x (armchair), against the chalcogens that they face across the layer. The barrier is the top of the path over the polar form, with that form's lattice held. A free lattice could instead turn its polar axis by way of the form with the shift along the diagonal, which lies far lower. Polarisations, energies and gaps weren't checked against measurements. r²SCAN+rVV10's polar displacements are 21% off those measured in bulk crystals."], "members": [{"member": "PbS", "r²SCAN+rVV10": -0.001, "r²SCAN": 0.004, "PBEsol": -0.001, "LDA": 0.0}, {"member": "Pb₂SSe (Pb and S above, Pb and Se below)", "r²SCAN+rVV10": 0.126, "r²SCAN": 0.164, "PBEsol": 0.004, "LDA": 0.0}, {"member": "Pb₂STe (Pb and S above, Pb and Te below)", "note": "In r²SCAN+rVV10 another form lies lower. In LDA its energies are single points with 20×20 k-points, which is finer than in most cases.", "r²SCAN+rVV10": 0.282, "r²SCAN": 0.312, "PBEsol": 0.241, "LDA": 0.223}], "agreement": {"margin": 0.01, "all methods": {"on_each_member's_sign": {"agree": 1, "disagree": 0, "too_close_to_tell": 2}, "on_each_pair's_order": {"agree": 2, "disagree": 0, "too_close_to_tell": 1}}, "r²SCAN against r²SCAN+rVV10": {"on_each_member's_sign": {"agree": 2, "disagree": 0, "too_close_to_tell": 1}, "on_each_pair's_order": {"agree": 3, "disagree": 0}, "mean_difference": 0.0243, "mean_absolute_difference_as_percent_of_the_mean_size": 17.8, "mean_absolute_difference_in_changes_between_members_as_percent_of_their_mean_size": 11.7}, "PBEsol against r²SCAN+rVV10": {"on_each_member's_sign": {"agree": 1, "disagree": 0, "too_close_to_tell": 2}, "on_each_pair's_order": {"agree": 2, "disagree": 0, "too_close_to_tell": 1}, "mean_difference": -0.0543, "mean_absolute_difference_as_percent_of_the_mean_size": 39.9, "mean_absolute_difference_in_changes_between_members_as_percent_of_their_mean_size": 43.1}, "LDA against r²SCAN+rVV10": {"on_each_member's_sign": {"agree": 1, "disagree": 0, "too_close_to_tell": 2}, "on_each_pair's_order": {"agree": 2, "disagree": 0, "too_close_to_tell": 1}, "mean_difference": -0.0613, "mean_absolute_difference_as_percent_of_the_mean_size": 45.5, "mean_absolute_difference_in_changes_between_members_as_percent_of_their_mean_size": 44.9}}}, {"quantity": "the gap, in eV", "methods_and_checks": ["Plane-wave PAW DFT in VASP, for free-standing layers with static nuclei, each in its method's own structure. Any values in HSE06 or the RPA are instead single points on the r²SCAN+rVV10 structures. Each layer's type of structure is assumed, and it may never have been made in that form. The layer has two puckered planes, in a rectangular cell of 4 atoms. Its polar shift is the metals' along x (armchair), against the chalcogens that they face across the layer. The barrier is the top of the path over the polar form, with that form's lattice held. A free lattice could instead turn its polar axis by way of the form with the shift along the diagonal, which lies far lower. Polarisations, energies and gaps weren't checked against measurements. r²SCAN+rVV10's polar displacements are 21% off those measured in bulk crystals."], "members": [{"member": "PbS", "r²SCAN+rVV10": 2.092, "r²SCAN": 2.115, "PBEsol": 1.535, "LDA": 1.473, "HSE06": 2.369}, {"member": "Pb₂SSe (Pb and S above, Pb and Se below)", "r²SCAN+rVV10": 1.812, "r²SCAN": 1.865, "PBEsol": 1.254, "LDA": 1.178, "HSE06": 2.042}, {"member": "Pb₂STe (Pb and S above, Pb and Te below)", "note": "In r²SCAN+rVV10 another form lies lower. In LDA its energies are single points with 20×20 k-points, which is finer than in most cases.", "r²SCAN+rVV10": 1.294, "r²SCAN": 1.371, "PBEsol": 0.949, "LDA": 0.866, "HSE06": 1.49}], "agreement": {"margin": 0.02, "all methods": {"on_each_member's_sign": {"agree": 3, "disagree": 0}, "on_each_pair's_order": {"agree": 3, "disagree": 0}}, "r²SCAN against r²SCAN+rVV10": {"on_each_member's_sign": {"agree": 3, "disagree": 0}, "on_each_pair's_order": {"agree": 3, "disagree": 0}, "mean_difference": 0.051, "mean_absolute_difference_as_percent_of_the_mean_size": 2.9, "mean_absolute_difference_in_changes_between_members_as_percent_of_their_mean_size": 6.8}, "PBEsol against r²SCAN+rVV10": {"on_each_member's_sign": {"agree": 3, "disagree": 0}, "on_each_pair's_order": {"agree": 3, "disagree": 0}, "mean_difference": -0.487, "mean_absolute_difference_as_percent_of_the_mean_size": 28.1, "mean_absolute_difference_in_changes_between_members_as_percent_of_their_mean_size": 26.7}, "LDA against r²SCAN+rVV10": {"on_each_member's_sign": {"agree": 3, "disagree": 0}, "on_each_pair's_order": {"agree": 3, "disagree": 0}, "mean_difference": -0.56, "mean_absolute_difference_as_percent_of_the_mean_size": 32.3, "mean_absolute_difference_in_changes_between_members_as_percent_of_their_mean_size": 25.8}, "HSE06 against r²SCAN+rVV10": {"on_each_member's_sign": {"agree": 3, "disagree": 0}, "on_each_pair's_order": {"agree": 3, "disagree": 0}, "mean_difference": 0.234, "mean_absolute_difference_as_percent_of_the_mean_size": 13.5, "mean_absolute_difference_in_changes_between_members_as_percent_of_their_mean_size": 10.2}}}, {"quantity": "the barrier to uniform reversal with the lattice held, in meV per cell", "methods_and_checks": ["Plane-wave PAW DFT in VASP, for free-standing layers with static nuclei, each in its method's own structure. Any values in HSE06 or the RPA are instead single points on the r²SCAN+rVV10 structures. Each layer's type of structure is assumed, and it may never have been made in that form. The layer has two puckered planes, in a rectangular cell of 4 atoms. Its polar shift is the metals' along x (armchair), against the chalcogens that they face across the layer. The barrier is the top of the path over the polar form, with that form's lattice held. A free lattice could instead turn its polar axis by way of the form with the shift along the diagonal, which lies far lower. Polarisations, energies and gaps weren't checked against measurements. r²SCAN+rVV10's polar displacements are 21% off those measured in bulk crystals."], "members": [{"member": "Pb₂SSe (Pb and S above, Pb and Se below)", "r²SCAN+rVV10": 1.5, "r²SCAN": 4.0, "HSE06": 2.0}, {"member": "Pb₂STe (Pb and S above, Pb and Te below)", "note": "In r²SCAN+rVV10 another form lies lower. In LDA its energies are single points with 20×20 k-points, which is finer than in most cases.", "r²SCAN+rVV10": 39.29, "r²SCAN": 52.29, "PBEsol": 23.07, "LDA": 18.1, "HSE06": 43.6}], "agreement": {"margin": 0.5, "all methods": {"on_each_member's_sign": {"agree": 2, "disagree": 0}, "on_each_pair's_order": {"agree": 1, "disagree": 0}}, "r²SCAN against r²SCAN+rVV10": {"on_each_member's_sign": {"agree": 2, "disagree": 0}, "on_each_pair's_order": {"agree": 1, "disagree": 0}, "mean_difference": 7.75, "mean_absolute_difference_as_percent_of_the_mean_size": 38.0, "mean_absolute_difference_in_changes_between_members_as_percent_of_their_mean_size": 27.8}, "HSE06 against r²SCAN+rVV10": {"on_each_member's_sign": {"agree": 2, "disagree": 0}, "on_each_pair's_order": {"agree": 1, "disagree": 0}, "mean_difference": 2.41, "mean_absolute_difference_as_percent_of_the_mean_size": 11.8, "mean_absolute_difference_in_changes_between_members_as_percent_of_their_mean_size": 10.1}}}]}